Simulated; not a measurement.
{"title": "A matched pair for the selective deposition of Ru: Ru(EtCp)₂, with PhPO₃H₂ as the inhibitor, on Ru(0001) and on SiO₂", "precursor": "Ru(EtCp)₂ [bis(ethylcyclopentadienyl)ruthenium]", "inhibitor": "PhPO₃H₂ [phenylphosphonic acid]", "series": ["Selective deposition: Ru(EtCp)₂ [bis(ethylcyclopentadienyl)ruthenium], after each inhibitor, on two surfaces. The first is bare Ru(0001), and the second is amorphous SiO₂ with 4.1 OH per nm²"], "method": "Plane-wave PAW DFT, on periodic slabs. Learned potentials quenched any glass and proposed the poses and paths, and r²SCAN+rVV10 refined the lowest, so it gives the structures, bond lengths and charges. The other functionals' energies are single points on those structures, with hybrids only where the slab has a gap. A lower pose or path may exist, and only a few sorts of first reaction were searched. On a layer those were up to three sorts at what is left of the surface, and one attack on the inhibitor.", "known_errors": "Such calculations failed our test of whether they predict a measured selectivity. A kinetic rule, which we fixed beforehand, turned their energies into a call of growth on one surface, on the other, or with no selectivity. It was right for 22 of 50 published cases (44%), where always saying “no selectivity” is right for 25. Of the 25 selective cases it got 6 and had 3 backwards, and it called 9 of the other 25 selective. Where all the functionals agreed it was right for 19 of 38. On 24 further cases it got 11, as does that same guess. This tests the slabs, the energies and that rule together, and says nothing of any one energy's accuracy. The simpler comparisons of rates that are given here weren't tested themselves, and neither they nor the methods' agreement should be read as a forecast of whether or where a film grows. Each surface is one small, ideal patch, which is taken to stay as it is. A rate is that of the most reactive site that was found, however scarce, so a face with few such sites can seem as reactive as one with many. Steps, grain boundaries, dirt, later reactions, the precursor's decomposition in the gas and the growth of nuclei are left out, so a ratio of first steps' rates isn't a film's selectivity. This method's transition states missed our check against measurements: r²SCAN+rVV10 put 18 of 19, mostly of small molecules on silicon and metals, lower against the gas than experiments do, and was off by 0.38 eV on average (76% of their mean size, or 3.7 decades in a rate at 250 °C), and rev-vdW-DF2 by 0.30 eV (59%). A second check judged r²SCAN+rVV10's mean errors by pass marks that we fixed beforehand. Its measurements are mostly of small molecules, and its desorptions mostly of weakly bound ones, near 200 K. The 55 free-energy barriers to desorption from metals were 22% off, mostly too high, which passes, but is no better than guessing one value for all (rev-vdW-DF2 was 30% off, mostly too low, and misses). Without Au and Ag r²SCAN+rVV10's error is 32%, which would miss. The 31 on bare oxides and graphite were 18% off, which passes (rev-vdW-DF2 was 29% off, and misses). The 20 prefactors of desorption were 1.5 decades off, mostly too high, which only just passes, but is no better than guessing one value for all. The 16 free-energy barriers to a first reaction on metals were 26% off, mostly too low, which misses (rev-vdW-DF2 was 26% off, mostly too low, and misses). The 14 free-energy barriers to a layer's decomposition on metals were 51% off, mostly too high, which misses, and is no better than guessing one value for all (rev-vdW-DF2 was 50% off, and misses). The worst was four times too high, in a perfect layer that left its fragments no free site, and 3 more layers gave no value. The 10 chances that a precursor reacts at a collision were 4.2 decades off, too high in 8, which misses, and is no better than guessing one value for all (rev-vdW-DF2 was 4.0 decades off, too high in 8, and misses). About half of those references are our estimates from the dose that saturates a face, whereas the calculation is for its best site. The 12 chances that H₂ or CH₄ reacts at a collision with a metal were 1.6 decades off, too high in 12, which passes (rev-vdW-DF2 was 1.0 decades off, too high in 10, and passes). The 43 full layers' densities were 27% off, which misses. On metals the outcome was right for 42 of 43 molecules that react on heating, and 18 of 27 that leave whole, which misses. Another 5 of its slowest cases hadn't ended. No rate was checked for a precursor of Mo, Ru or Hf, on a native oxide, or for any precursor on a layer. The SiO₂ slab isn't in its lowest form. The values here count from the slab as it was prepared, unless they say otherwise.", "definitions": "Energies are electronic ones, in eV, with no zero-point term. A binding energy, a top and a reaction energy count from the surface and the molecule apart, and are negative where they lie lower. A reaction's top is its highest saddle, or what stands in for one, and its products may lie higher still. Its barrier is that top above the whole molecule's bound state, as it's given. No barrier was searched between that state and the gas or a path's start, so the desorption barrier is taken as the binding's size. A reaction's values are those of the site where its path was followed, and its product may lie lower at another. A table of the fastest reaction's rates takes each method's own fastest at each temperature. But on a layer each reaction's way in from the gas was followed too, and gives the top where it's the harder step. A layer's loss counts from the intact layer, with any co-reactant apart. It's that of one of the better-held molecules, so a weaker one may go sooner, and the last ones later. A method that has no value for it is given r²SCAN+rVV10's in the fates. Those and the uptakes are a freshly dosed layer's, before any co-reactant. A star marks what is bound to the surface, and ·H a molecule or ligand that has taken up a hydrogen.", "rates": {"about": "Rates are by transition-state theory, from each named method's energies on r²SCAN+rVV10's structures, with a value for each temperature. The spread is the range of the methods' logarithms. rev-vdW-DF2 and optB88-vdW are close kin, so their agreement shows little. Gases are ideal, with their translation, rigid rotation, symmetry number and spin. Calculated vibrations are r²SCAN+rVV10's harmonic ones, of the whole molecule and of the surface's light atoms that it engages. A small imaginary one counts as real, and any under 50 cm⁻¹ is raised to that. Estimated vibrations come from a rule of ours, which turns a gas's rigid motions into soft vibrations and is fitted to calculated ones, so their prefactors are only typical ones. On 919 calculated states, most of them outside that fit, it misses the free energy's thermal part by 12% on average (about 13-fold in a rate at 280 °C), and by far more with bulky ligands, so it's shifted to match a like calculated state where there is one. For a bulky precursor that is bonded or reacting on an insulator's layer, that shift instead comes from fits of ours to how tightly its structure is held, made on about 4,000 calculated states. With each face left out in turn, they miss those states' thermal part by 5% on average (about threefold in a rate at 250 °C). They're less sure in the most crowded states, and at a top that is no saddle. On a conductor's layer the same fits are used, and are less sure, since they were made on insulators. They're corrected there by half of their mean miss on the clean face, for that precursor or else for others. Every site is taken to cover 0.2 nm², to match the calculated one, to ignore its neighbours and to trap each molecule that strikes it while it's empty. Desorption follows from that by detailed balance. “At once” marks a constant over kT/h, about 10¹³ s⁻¹, where this theory fails and no spread is given. A reaction's rate is how fast an unreacted site is converted for good, if that were its only reaction. A product can fall back until its by-product leaves, or until a further step uses it up, which is assumed to take a second. Only the time that a site spends unreacted is counted, so a rate can exceed that step's. A layer's group that leaves as a molecule counts as lost only once it's in the gas. An H atom that splits off an arriving molecule on a metal is assumed not to return. The rate includes the wait for a molecule, so it can't exceed the collisions, and methods that all reach that limit may still differ on the barrier. Tunnelling, other conformers and a weakly bound molecule's free gliding are left out, so the spread isn't the whole error. These are single steps on an ideal face, and not rates of growth.", "celsius": [150, 250, 350], "pressures_Pa": {"precursor": 10, "inhibitor": 100}}, "surfaces": {"Ru(0001)": {"is": "bare Ru(0001)", "work_function_eV": {"r²SCAN+rVV10": 5.15}}, "SiO₂": {"is": "amorphous SiO₂ with 4.1 OH per nm²", "note": "This is one patch of 1.5 nm² of one glass, whose sites differ from each other and from other patches'. It has strained small rings, and hollows about 5 Å deep.", "slab's_band_edges_from_the_vacuum_eV": {"r²SCAN+rVV10": {"highest_filled": -8.15, "lowest_empty": -1.93}, "HSE06-D3(BJ)": {"highest_filled": -9.09, "lowest_empty": -1.75}}}}, "precursor_on_the_clean_surfaces": {"Ru(0001)": {"cell": "1.01 nm², 64 atoms before the gas, 3×3 k-points and 510 eV", "doubts": ["Some of these results are doubtful; see the notes after them."], "whole_molecule": {"shortest_distances_Å": {"its Ru to the face's Ru": 2.56, "its C to the face's Ru": 2.14}, "its_most_stretched_bond": "Ru–C, by 114%", "bader_charge_of_the_bound_molecule_e": -0.38, "binding_energy_eV": {"r²SCAN+rVV10": -3.15, "rev-vdW-DF2": -2.7, "optB88-vdW": -2.62, "spread": "0.53 eV (17%)"}, "vibrations": "calculated", "desorption": {"log10_prefactor_per_second_at_250_C": 18.1, "log10_rate_constant_per_second": {"r²SCAN+rVV10": [-20.3, -13.0, -8.0], "rev-vdW-DF2": [-15.0, -8.6, -4.3], "optB88-vdW": [-14.0, -7.9, -3.7], "spread": [6.3, 5.1, 4.3]}}}, "fastest_reaction_by_r²SCAN+rVV10_at_250_C": {"equation": "Ru(EtCp)₂ → C₁₄H₁₇Ru* + H*, by C–H scission", "doubts": ["Its top is the highest structure on the lowest way through all that DFT's search calculated, and may be no true saddle.", "Some of these results are doubtful; see the notes after them."], "sort": "scission of one of its C–H bonds", "lengths_at_its_top_Å": {"C–H, parting": 1.44}, "bader_charge_of_the_gas's_atoms_at_its_end_e": -0.59, "reaction_energy_eV": {"r²SCAN+rVV10": -3.94, "rev-vdW-DF2": -3.44, "optB88-vdW": -3.31, "spread": "0.63 eV (16%)"}, "vibrations": "calculated", "log10_prefactor_per_second_at_250_C": 13.0, "notes_on_the_results": {"doubts": ["An approximate top stands in for its transition state, so its rate is rough.", "On its path the molecule comes near its periodic image, so the values include that contact."]}}, "other_reactions": [{"equation": "Ru(EtCp)₂ → Ru(EtCp)* + EtCp*", "no_result": "DFT followed it, but its top, its product or its rate was unsound, so its values are left out. As calculated it wasn't clearly faster than those that are given, though it might be."}], "notes_on_the_results": {"doubts": ["The bound molecule comes within 2.3 Å of its periodic image, so its energy includes that contact.", "The bound molecule has a bond far longer than in the gas (Ru–C, by 114%), so it's only loosely called whole. Its binding, and the barriers that count from it, are those of a molecule that has already opened or partly come apart."]}}, "SiO₂": "It isn't given here."}, "inhibitor_on_the_clean_surfaces": {"Ru(0001)": {"cell": "1.01 nm², 64 atoms before the gas, 3×3 k-points and 540 eV", "whole_molecule": {"shortest_distances_Å": {"its C to the face's Ru": 2.13, "its O to the face's Ru": 2.17}, "its_most_stretched_bond": "C–C, by 5%", "bader_charge_of_the_bound_molecule_e": -0.63, "binding_energy_eV": {"r²SCAN+rVV10": -3.85, "rev-vdW-DF2": -3.3, "optB88-vdW": -3.03, "spread": "0.82 eV (21%)"}, "vibrations": "calculated", "desorption": {"log10_prefactor_per_second_at_250_C": 19.5, "log10_rate_constant_per_second": {"r²SCAN+rVV10": [-26.9, -18.0, -12.0], "rev-vdW-DF2": [-20.4, -12.7, -7.6], "optB88-vdW": [-17.2, -10.2, -5.4], "spread": [9.7, 7.8, 6.6]}}}, "fastest_reaction_by_r²SCAN+rVV10_at_250_C": {"equation": "PhPO₃H₂ → C₆H₆O₃P* + H*, by O–H scission", "sort": "scission of its O–H bond", "lengths_at_its_top_Å": {"O–H, parting": 1.23}, "bader_charge_of_the_gas's_atoms_at_its_end_e": -1.4, "reaction_energy_eV": {"r²SCAN+rVV10": -5.06, "rev-vdW-DF2": -4.38, "optB88-vdW": -4.09, "spread": "0.97 eV (19%)"}, "vibrations": "calculated", "log10_prefactor_per_second_at_250_C": 12.6}, "other_reactions": [{"equation": "PhPO₃H₂ → C₆H₆O₃P* + H*, by C–H scission", "r²SCAN+rVV10": {"reaction_energy_eV": -3.66}}]}, "SiO₂": {"whole_molecule": {"shortest_distances_Å": {"its O to the face's H": 1.65, "its H to the face's O": 1.83}, "bader_charge_of_the_bound_molecule_e": 0.06, "binding_energy_eV": {"r²SCAN+rVV10": -1.68, "rev-vdW-DF2": -1.58, "optB88-vdW": -1.89, "HSE06-D3(BJ)": -1.85, "ωB97M-V": -1.7, "spread": "0.31 eV (18%)"}, "vibrations": "calculated", "desorption": {"log10_prefactor_per_second_at_250_C": 19.8, "log10_rate_constant_per_second": {"r²SCAN+rVV10": [0.8, 4.5, 6.9], "rev-vdW-DF2": [2.1, 5.5, 7.8], "optB88-vdW": [-1.7, 2.5, 5.2], "HSE06-D3(BJ)": [-1.1, 2.9, 5.6], "ωB97M-V": [0.6, 4.3, 6.8], "spread": [3.8, 3.0, 2.6]}}}, "fastest_reaction_by_r²SCAN+rVV10_at_250_C": {"equation": "OH* + PhPO₃H₂ → C₆H₆O₃P* + H₂O", "sort": "condensation of its O–H with the face's O–H group", "lengths_at_its_top_Å": {"O–H, parting": 1.24, "Si–O, parting": 1.81, "H–O, forming": 1.17, "Si–O, forming": 1.78}, "reaction_energy_with_the_by_product_in_the_gas_eV": {"r²SCAN+rVV10": -0.62, "rev-vdW-DF2": -0.54, "optB88-vdW": -0.76, "HSE06-D3(BJ)": -0.76, "ωB97M-V": -0.68, "spread": "0.22 eV (35%)"}, "desorption_barrier_of_the_by_product_eV": {"r²SCAN+rVV10": 0.7, "rev-vdW-DF2": 0.63, "optB88-vdW": 0.66, "HSE06-D3(BJ)": 0.65, "ωB97M-V": 0.66, "spread": "0.07 eV (10%)"}, "vibrations": "calculated", "log10_prefactor_per_second_at_250_C": 12.4}, "other_reactions": [{"equation": "PhPO₃H₂ → C₆H₆O₃P* + H*, by O–H scission, opening one of the face's Si–O bonds", "doubts": ["Some of these results are doubtful; see the notes after them."], "r²SCAN+rVV10": {"reaction_energy_eV": -1.33}, "notes_on_the_results": {"doubts": ["At 250 °C its product mostly falls back.", "Its reaction energy is that of a lower form of the product, to which no way was calculated."]}}]}}, "inhibitor_layers": {"Ru(0001)": {"form": "a layer of PC₆H₆O₃ from PhPO₃H₂, held by C–Ru and O–Ru bonds (PhPO₃H₂ → PC₆H₆O₃* + ½ H₂)", "molecules_in_the_cell": 3, "molecules_per_nm2": 1.9, "height_Å": 4.5, "bonds_to_the_face": {"O–Ru": {"for_each_molecule": 2.0, "mean_Å": 2.13}, "C–Ru": {"for_each_molecule": 4.0, "mean_Å": 2.23}}, "share_of_the_face_hidden_from_above": 0.87, "widest_opening_from_above_Å": 1.6, "widest_opening_with_one_missing_Å": 6.7, "energy_of_adding_the_first_eV": {"r²SCAN+rVV10": -4.53, "rev-vdW-DF2": -3.95, "optB88-vdW": -3.72, "spread": "0.81 eV (18%)"}}, "SiO₂": {"form": "a layer of PC₆H₆O₃ from PhPO₃H₂, held by O–Si bonds, in place of some of the face's OH (PhPO₃H₂ + OH* → PC₆H₆O₃* + H₂O)", "molecules_in_the_cell": 5, "molecules_per_nm2": 3.4, "height_Å": 4.3, "bonds_to_the_face": {"O–Si": {"for_each_molecule": 1.0, "mean_Å": 1.62}}, "hydrogen_bonds": {"the face's O–H to its O": {"for_each_molecule": 0.2, "mean_Å": 1.66}}, "share_of_the_face_hidden_from_above": 0.96, "widest_opening_from_above_Å": 1.3, "widest_opening_with_one_missing_Å": 2.3, "face's_protons_left_in_the_cell": {"O–H": 1}, "energy_of_adding_the_first_eV": {"r²SCAN+rVV10": -0.96, "rev-vdW-DF2": -0.91, "optB88-vdW": -1.02, "HSE06-D3(BJ)": -1.08, "ωB97M-V": -0.93, "spread": "0.17 eV (18%)"}, "loss_by_heat": {"equation": "C₆H₆O₃P* + H* → PhPO₃H₂", "doubts": ["Some of these results are doubtful; see the notes after them."], "note": "In r²SCAN+rVV10 its top is crossed far faster than this, and the rate is set by the escape of what leaves.", "reaction_energy_with_the_by_product_adsorbed_eV": {"r²SCAN+rVV10": 1.91, "rev-vdW-DF2": 1.59, "optB88-vdW": 1.67, "HSE06-D3(BJ)": 1.79, "ωB97M-V": 1.79, "spread": "0.32 eV (17%)"}, "vibrations": "estimated", "notes_on_the_results": {"doubts": ["Its saddle is very loose, or another motion's.", "The layer is crowded, in that its weakest molecule gains 0.4 eV less than a lone one in r²SCAN+rVV10. Any one molecule's loss can relieve that, so a fast loss may only thin the layer."]}}}}, "precursor_on_a_full_layer": {"SiO₂": {"whole_molecule": {"shortest_distances_Å": {"its C to an inhibitor's H": 2.63}, "height_of_its_Ru_above_the_undisturbed_layer's_highest_heavy_atom_Å": 1.4, "bader_charge_of_the_bound_molecule_e": 0.01, "binding_energy_eV": {"r²SCAN+rVV10": -0.68, "rev-vdW-DF2": -0.61, "optB88-vdW": -0.88, "HSE06-D3(BJ)": -0.76, "spread": "0.27 eV (40%)"}, "vibrations": "estimated", "desorption": {"log10_prefactor_per_second_at_250_C": 18.2, "log10_rate_constant_per_second": {"r²SCAN+rVV10": [11.4, 12.7, "at once"], "rev-vdW-DF2": [12.3, "at once", "at once"], "optB88-vdW": [9.1, 10.9, 12.1], "HSE06-D3(BJ)": [10.6, 12.1, 13.0], "spread": [3.2, null, null]}}}}}, "precursor_on_a_layer_with_one_molecule_missing": {"Ru(0001)": {"cell": "1.57 nm², with 132 atoms in the slab and its layer, 2×2 k-points and a cutoff of 540 eV", "not_searched": ["No further reaction was searched, since in the learned potential the precursor reacts freely with the face itself."], "whole_molecule": {"shortest_distances_Å": {"its Ru to the face's Ru": 2.48}, "height_of_its_Ru_above_the_undisturbed_layer's_highest_heavy_atom_Å": -2.2, "bader_charge_of_the_bound_molecule_e": -0.17, "binding_energy_eV": {"r²SCAN+rVV10": -1.44, "rev-vdW-DF2": -1.06, "optB88-vdW": -1.3, "spread": "0.38 eV (26%)"}, "vibrations": "estimated", "desorption": {"log10_prefactor_per_second_at_250_C": 17.7, "log10_rate_constant_per_second": {"r²SCAN+rVV10": [0.6, 3.9, 6.1], "rev-vdW-DF2": [5.0, 7.5, 9.1], "optB88-vdW": [2.3, 5.2, 7.2], "spread": [4.4, 3.6, 3.0]}}}, "fastest_reaction_by_r²SCAN+rVV10_at_250_C": {"equation": "Ru(EtCp)₂ → C₁₄H₁₇Ru* + H*, by C–H scission", "sort": "scission of one of its C–H bonds", "lengths_at_its_top_Å": {"C–H, parting": 1.45}, "reaction_energy_eV": {"r²SCAN+rVV10": -2.12, "rev-vdW-DF2": -1.7, "optB88-vdW": -1.86, "spread": "0.42 eV (20%)"}, "vibrations": "estimated", "log10_prefactor_per_second_at_250_C": 12.3}}, "SiO₂": {"whole_molecule": {"shortest_distances_Å": {"its C to an inhibitor's H": 2.53}, "height_of_its_Ru_above_the_undisturbed_layer's_highest_heavy_atom_Å": -0.2, "bader_charge_of_the_bound_molecule_e": 0.02, "binding_energy_eV": {"r²SCAN+rVV10": -0.84, "rev-vdW-DF2": -0.76, "optB88-vdW": -1.15, "HSE06-D3(BJ)": -0.93, "ωB97M-V": -0.99, "spread": "0.39 eV (46%)"}, "vibrations": "estimated", "desorption": {"log10_prefactor_per_second_at_250_C": 18.2, "log10_rate_constant_per_second": {"r²SCAN+rVV10": [10.9, 12.3, "at once"], "rev-vdW-DF2": [11.9, "at once", "at once"], "optB88-vdW": [7.2, 9.3, 10.8], "HSE06-D3(BJ)": [9.8, 11.5, 12.5], "ωB97M-V": [9.1, 10.9, 12.0], "spread": [4.7, null, null]}}}, "other_reactions": [{"equation": "[C₆H₅O₃P]H* + Ru(EtCp)₂ → [C₆H₅O₃P]Ru(EtCp)* + EtCpH, where the inhibitor's group is in square brackets", "doubts": ["Some of these results are doubtful; see the notes after them."], "r²SCAN+rVV10": {"reaction_energy_with_the_by_product_in_the_gas_eV": 1.76}, "notes_on_the_results": {"doubts": ["Its saddle wasn't followed down to the reactants and the products."]}}]}}, "comparison": {"about": "These are calculated steps on ideal slabs, and no forecast of whether or where a film grows, even where the methods agree. A rule that we built on such steps called 22 of 50 published cases of selective deposition rightly (44%), where always saying “no selectivity” gets 25. What follows comes from the same states as the rates above. The precursor's uptake is how often an empty site gains it for at least a second. Where the bound molecule stays that long, every collision is assumed to count, less any that a calculated saddle before that state turns back. Otherwise it's the collisions times the chance of its likeliest reaction that leaves its central atom there. It has a range where a product can fall back or carry that atom off, or where the whole molecule, if it ignored its neighbours, would fill most sites but leaves within a second, as the further step that uses that state up takes a second or no time. Where r²SCAN+rVV10 has a by-product leave within that second, its calculated exit is the further step, and gives no range. By our own criterion the inhibitor stays where a lone molecule takes the layer's form within 100 s at 100 Pa, and then can't return to the gas within a second. A form that loses an H to a metal, or an acidic one to a bare metallic nitride's N or a metal's adsorbed O (whose hop to the metal is assumed), stays instead unless it's over 0.2 eV uphill in free energy, with that H adsorbed or gone as H₂ at 0.1 Pa, and always where we lack the H's energy. The layer is then taken to be complete, unless heat removes one of its molecules, or takes one over the top of a scission on a metal (other than a β hydrogen's), within a second, which may only thin it, and the precursor then has no rate. Nor has it where a form that wouldn't last crosses such a top, or loses one of two fragments other than H, sooner than it returns to the gas. Otherwise, where no form stays the surface is taken to be clean, though a few molecules may still break there, and where only another form does, whose layer wasn't calculated, the precursor has no rate. A layer is full by our own cut-off on what a further molecule gains, and a missing molecule's site is as it was before the inhibitor came. Further bonds, cross-links and reactions of a molecule's leftover ligands are left out, and only a few sorts of loss were searched. A form that has given off a by-product is assumed not to return, though on a hydroxylated oxide it might, by taking a neighbouring OH's proton.", "the_inhibitor's_fate": {"Ru(0001)": {"note": "These leave out its decomposition, which has no calculated rate.", "r²SCAN+rVV10": ["stays unless it decomposes", "stays unless it decomposes", "stays unless it decomposes"], "rev-vdW-DF2": ["stays unless it decomposes", "stays unless it decomposes", "stays unless it decomposes"], "optB88-vdW": ["stays unless it decomposes", "stays unless it decomposes", "stays unless it decomposes"]}, "SiO₂": {"r²SCAN+rVV10": ["stays", "stays", "stays"], "rev-vdW-DF2": ["stays", "stays", "stays unless it decomposes"], "optB88-vdW": ["stays", "stays", "stays"], "HSE06-D3(BJ)": ["stays", "stays", "stays"], "ωB97M-V": ["stays", "stays", "stays"]}}, "at_250_C": {"the inhibitor": "By r²SCAN+rVV10, on Ru(0001) the inhibitor stays unless it decomposes, and on SiO₂ it stays. On Ru(0001) one more molecule would still lower the free energy, by about 0.5 eV, so a real layer may be denser, and may block better. On Ru(0001) no rate is given for the layer's loss by heat or H₂. On SiO₂ no rate is given for the layer's loss by H₂. The film's own surface is like Ru(0001), so in this model further doses of the inhibitor would fare on the film as they do there."}}}